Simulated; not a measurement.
{"formula": "RbNaNpCl5", "space_group": "C2/c", "property": "band gap", "method": {"name": "HSE06, without phonons or spin–orbit coupling", "program": "dft", "known_error": "We have no test on such magnets, and in our tests on four magnetic dioxides of actinides HSE06 missed the measured gap by 0.3 eV on average."}, "notes": ["The least direct gap is taken within one spin.", "Spin–orbit coupling, which is left out, splits a partly filled f shell, and may change this gap markedly.", "Coordinates of k are in the reciprocal axes of the conventional cell.", "The remaining notes are on the crystal's structure and ground state.", "A partly filled 5f shell has several states in r²SCAN, and a calculation can end in one that is up to 0.1 eV per atom above the lowest, with another gap and another ranking of the magnetic orders.", "The ground state's moments on neptunium are the spins alone, without the orbital moments that spin–orbit coupling brings. The real moments on neptunium, and their order, may be quite different, or they may vanish.", "r²SCAN puts the filled 5f levels of neptunium too high and the empty ones too low, so the real gap may be much wider than r²SCAN's, as it was by 1.5 to 2 eV in our tests of three dioxides.", "r²SCAN+rVV10 can choose the wrong magnetic order, or give one to a crystal that really has none."], "caution": "The crystal's structure or ground state is in some doubt; see the notes after the results.", "structure": {"cell": {"a": 8.705, "b": 12.719, "c": 9.866, "beta": 108.35}, "sites": [["Rb", "4e", 0, 0.3557, 0.25], ["Na", "4e", 0, 0.6757, 0.25], ["Np", "4a", 0, 0, 0], ["Cl", "4e", 0, 0.0965, 0.25], ["Cl", "8f", 0.1199, 0.191, 0.6077], ["Cl", "8f", 0.1855, 0.4423, 0.9633]], "relaxed_in": "r²SCAN+rVV10", "starting_structure": "a calculated one from the Alexandria database"}, "values": {"band_gap_eV": 3.69, "gap_type": "indirect, but nearly direct", "valence_top_at": "Γ", "conduction_bottom_at": "zone-boundary point k = (0, 1, 0)", "least_direct_gap_eV": 3.7, "least_direct_gap_at": "Γ", "band_gap_with_spin_orbit_eV": null}, "ground_state": {"method": "r²SCAN+rVV10", "program": "dft", "energy_above_hull_meV_per_atom": 100, "band_gap_eV": 1.79, "band_gap_with_spin_orbit_eV": 1.64, "magnetic_order": "ferromagnetic", "kind_of_order_is_decided_in_this_method": false}, "notes_on_the_results": {"notes": ["Both edges belong to the majority spin.", "HSE06 with spin–orbit coupling isn't set up here for magnets. The change that the coupling makes in r²SCAN+rVV10 would leave a gap of 3.54 eV, but what it does to this partly filled shell there needn't hold in HSE06.", "The remaining notes are on the crystal's structure and ground state.", "The magnetic order is undecided, since the lowest states are too close to rank with confidence."]}, "run_times": {"this_property": ["HSE06 single point with band energies (16 atoms, 18 k-points, bands at 4 k-points, spin-polarised): 11 min on 16 vCPUs (Intel Xeon).", "HSE06 single point with band energies (16 atoms, 18 k-points, bands at 4 k-points, spin-polarised): 5.2 min on 32 vCPUs (Intel Xeon).", "PBEsol+U single point, 2 runs (16 atoms, 9 k-points, spin-polarised): 23 s to 3.3 min each on 4 vCPUs (Intel Xeon).", "PBEsol+U search for the lowest filling of the orbitals (16 atoms, 9 k-points, spin-polarised, light settings): 3.5 min on 4 vCPUs (Intel Xeon).", "Together these used 6.2 vCPU-hours."]}}